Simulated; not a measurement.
{"formula": "K2Tl2MnCl6", "space_group": "C2/m", "property": "band gap", "method": {"name": "HSE06, without phonons or spin–orbit coupling, but for the values that name the coupling", "program": "dft", "known_error": "In our tests on 44 magnetic insulators of 3d metals, HSE06 missed the measured gap, mostly an edge of absorption, by 0.7 eV on average, and was usually too wide."}, "notes": ["Whether the gap is direct is judged in the zone of the magnetic cell, which is twice as large as the crystal's primitive cell and folds its bands.", "Excitations within a partly filled d shell can absorb light far below this gap.", "That is with the moments along c, and is only an estimate, since a magnet's band edges may be other states in the two methods.", "The remaining notes are on the crystal's structure and ground state.", "r²SCAN+U+rVV10 can choose the wrong magnetic order, or give one to a crystal that really has none."], "caution": "The crystal's structure or ground state is in some doubt; see the notes after the results.", "values": {"band_gap_eV": 4.38, "gap_type": "indirect", "least_direct_gap_eV": 4.43, "band_gap_with_spin_orbit_eV": 4.12, "sizes_of_the_largest_moments_within_atomic_spheres_μB": {"Mn": 4.52}}, "structure": {"cell": {"a": 7.661, "b": 12.405, "c": 7.403, "beta": 108.84}, "sites": [["K", "4g", 0, 0.342, 0], ["Tl", "4h", 0, 0.1841, 0.5], ["Mn", "2a", 0, 0, 0], ["Cl", "4i", 0.1957, 0, 0.7721], ["Cl", "8j", 0.2107, 0.1443, 0.2071]], "relaxed_in": "r²SCAN+U+rVV10 (U = 1.7 eV on Mn)", "starting_structure": "a calculated one from the Alexandria database"}, "ground_state": {"method": "r²SCAN+U+rVV10", "program": "dft", "energy_above_hull_meV_per_atom": 53, "band_gap_eV": 3.73, "band_gap_with_spin_orbit_eV": 3.46, "magnetic_order": "antiferromagnetic", "kind_of_order_is_decided_in_this_method": false}, "notes_on_the_results": {"notes": ["The gap with spin–orbit coupling is HSE06's, less the 0.26 eV that the coupling takes from the gap in r²SCAN+U+rVV10 on this structure.", "The remaining notes are on the crystal's structure and ground state.", "The magnetic order is undecided, since the lowest states are too close to rank with confidence. The spins lie 7.3 Å or more apart and hardly couple, so they would be paramagnetic at all but the lowest temperatures.", "The gap depends on the order: in r²SCAN+U+rVV10 and on the same k-points, another state, with a net moment of 5.0 μB per formula unit, has a gap that is 0.14 eV narrower."]}, "run_times": {"this_property": ["HSE06 single point with band energies (22 atoms, 12 k-points, bands at 5 k-points, spin-polarised): 51 s on 32 vCPUs (Intel Xeon)."]}}